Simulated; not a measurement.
{"formula": "BaMg2Sn2", "space_group": "P4/nmm", "property": "Bader charges", "method": {"name": "r²SCAN, with Bader's analysis of the density", "program": "our DFT code", "known_error": "In our tests on over 100 crystals, our DFT code's and VASP's mean charges of an element differed by 0.01 e in the median, and by about 0.3 e at most, in perchlorates, where our DFT code's match a calculation with all the electrons."}, "notes": ["Sites are numbered by element in the order of the structure's list, and are given only where an element's atoms differ by 0.05 e or more.", "A Bader charge is not an oxidation state: in a salt it's usually smaller, and in an alloy it also counts how the atoms share the space.", "Our own script averages the atoms' charges, and gives any maximum of the density on a bond between two like atoms of a non-metal or metalloid to those atoms.", "Electrons between the atoms, as in an electride, count as an atom's unless the density has a maximum there.", "The values leave out spin–orbit coupling.", "The remaining notes are on the crystal's structure and ground state.", "A crystal with this formula and space group has been made, but this one began from another, predicted structure, and needn't have the same arrangement of atoms."], "values": {"mean_charges_e": {"Ba": 1.23, "Mg": 1.44, "Sn": -2.06}, "charges_of_unlike_sites_e": {"Sn1": -1.47, "Sn2": -2.64}, "mean_basin_volumes_Å3": {"Ba": 30.1, "Mg": 8.5, "Sn": 49.6}}, "structure": {"origin_choice": 2, "cell": {"a": 4.902, "c": 12.172}, "sites": [["Ba", "2c", 0.25, 0.25, 0.252], ["Mg", "2a", 0.75, 0.25, 0], ["Mg", "2c", 0.25, 0.25, 0.6344], ["Sn", "2b", 0.75, 0.25, 0.5], ["Sn", "2c", 0.25, 0.25, 0.8652]], "relaxed_in": "r²SCAN", "starting_structure": "a calculated one from the Alexandria database"}, "ground_state": {"method": "r²SCAN", "program": "our DFT code", "energy_above_hull_meV_per_atom": 10, "magnetic_order": "none"}, "notes_on_the_results": {"notes": ["The remaining notes are on the crystal's structure and ground state.", "The crystal lies 10 meV per atom above another structure of this formula, one from the Materials Project in space group P4/nmm too but with its atoms arranged differently."]}, "run_times": {"this_property": ["Our DFT code, r²SCAN single point with Bader charges (10 atoms, 294 k-points): 40 s on 4 vCPUs (Intel Xeon)."]}}